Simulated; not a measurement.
{"formula": "Ti8ON4", "space_group": "P-4m2", "property": "surface energy and work function", "of": {"face": "(0 0 1)", "terminations": ["Ti2N, with Ti at 1.98 Å beneath it as cut", "Ti, with O at 0.10 Å beneath it as cut"]}, "method": {"name": "r²SCAN on a slab", "program": "dft", "known_error": "In our r²SCAN tests, work functions were 0.2 eV too low on average and up to 0.7 (37 faces of 16 crystals), and five elements' mean surface energies within 21% of measurement; compounds' are untested."}, "notes": ["The surface stress is rough: in our test on one face of a metal, it went from 0.8 to 1.9 N/m with the mesh and the thickness.", "The cut breaks 45.6 Ti–Ti (2.91 to 3.10 Å), 5.7 Ti–N (2.02 Å) and 5.7 Ti–O (2.13 Å) bonds per nm², for the two new faces together.", "The slab's two sides differ, so its energy and stress are their means, and any pair of numbers is in the order of the terminations.", "The slab is bare and stoichiometric. A learned potential (PET-OMat) chose its cut and starting positions, from which r²SCAN relaxed it, with its middle held. A reconstruction may have been missed, and no other thickness was tried."], "structure": {"cell": {"a": 4.19, "c": 8.52}, "sites": [["Ti", "2e", 0, 0, 0.2495], ["Ti", "2f", 0.5, 0.5, 0.2566], ["Ti", "2g", 0, 0.5, 0.0122], ["Ti", "2g", 0, 0.5, 0.484], ["O", "1a", 0, 0, 0], ["N", "1c", 0.5, 0.5, 0.5], ["N", "1d", 0, 0, 0.5], ["N", "2g", 0, 0.5, 0.2497]], "relaxed_in": "r²SCAN", "starting_structure": "a calculated one, made by putting other elements into a structure from the Materials Project or the Crystallography Open Database and relaxing it with the learned potential PET-OMat", "slab": {"atoms": 26, "thickness_A": 17.0, "surface_cell": {"a": 4.19, "b": 4.19, "gamma": 90.0}}}, "values": {"mean_surface_energy_J_per_m2": 1.77, "work_function_eV": [3.54, 2.92], "mean_tensile_surface_stress_averaged_over_directions_N_per_m": 2.8, "outer_atoms_move_out_from_slab_middle_A": [{"N": 0.11, "Ti": -0.1}, {"Ti": -0.25}]}, "ground_state": {"method": "r²SCAN", "program": "dft", "energy_above_hull_meV_per_atom": 53, "magnetic_order": "none"}, "run_times": {"this_property": ["The learned potential PET-OMat, first guess at the structure, which DFT may not use (13 atoms): 9 s on 4 vCPUs (Intel Xeon).", "The learned potential PET-OMat, screening and relaxations of candidate slabs, 3 runs (at most 112 atoms): from 41 s (1 face) to 5.2 min (12 faces) on 16 vCPUs (AMD EPYC), summing to 7.7 min.", "r²SCAN relaxation in a fixed cell, 4 runs (cell with vacuum): from 31 s (26 atoms, 81 k-points, 5 steps) to 83 s (39 atoms, 36 k-points, 7 steps) on 16 vCPUs (AMD EPYC), summing to 3.9 min.", "r²SCAN single point, 7 runs: from 15 s (13 atoms, 1,352 k-points) to 67 s (39 atoms, 78 k-points, cell with vacuum) on 16 vCPUs (AMD EPYC), summing to 4.8 min.", "Together these used 4.4 vCPU-hours.", "These runs were for 4 cuts of its faces together."]}}